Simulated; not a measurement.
{"formula": "ScCrC2", "space_group": "P6_3/mmc", "property": "vacancy", "of": {"defect": "C vacancy", "charge": 0}, "method": {"name": "r²SCAN supercell, relaxed in a fixed cell", "program": "dft", "known_error": "In 25 pure metals the vacancy's energy was 0.3 eV from the measured one on average and up to 1.1 eV off; no alloy or metallic compound was checked, and of magnetic compounds only two oxides, whose O vacancies were 0.3 and 0.9 eV too high."}, "notes": ["It is in an antiferromagnetic supercell of 96 atoms that repeats every 10.6 Å.", "The remaining notes are on the crystal's structure and ground state.", "r²SCAN puts the magnetic metals Cr, Fe and Co too low in energy beside many of their compounds, so one that has been made can seem unstable, most of all where that element is among its competing phases.", "r²SCAN can give a metal moments that are too large, or that the real one lacks, and can choose the wrong order."], "caution": "Some of these results are doubtful; see the notes after them.", "values": {"formation_energy_with_its_atom_put_in_its_element_eV": 0.97, "the_same_with_no_atom_moved_eV": 1.36, "element_as": "graphite (space group P6_3/mmc)", "change_of_net_moment_muB": 1.2}, "structure": {"cell": {"a": 3.266, "c": 9.005}, "sites": [["Sc", "2a", 0, 0, 0], ["Cr", "2c", "1/3", "2/3", 0.25], ["C", "4f", "1/3", "2/3", 0.6652]], "relaxed_in": "r²SCAN", "starting_structure": "a calculated one from the Materials Project"}, "ground_state": {"method": "r²SCAN", "program": "dft", "energy_above_hull_meV_per_atom": 1, "magnetic_order": "antiferromagnetic"}, "notes_on_the_results": {"notes": ["Relaxing moves the nearest atom, C, by 0.22 Å outwards.", "A learned potential (PET-OMat) gave DFT its first guess, and found no other low minimum by pushing the atoms around this vacancy.", "The crystal lies above a mixture that has elemental C, so C's chemical potential in it may be above the element's, which would raise the energy by as much."]}, "run_times": {"this_property": ["The learned potential PET-OMat, relaxations of a supercell with a vacancy (95 atoms, 1 defect position): 39 s on 16 vCPUs (AMD EPYC).", "r²SCAN relaxation in a fixed cell, 2 runs (16 k-points, spin-polarised): 2.2 min (95 atoms, 6 steps) and 2.5 min (96 atoms, 5 steps) on 16 vCPUs (AMD EPYC).", "r²SCAN single point, 3 runs (spin-polarised): from 37 s (16 atoms, 1,134 k-points) to 11 min (95 atoms, 189 k-points) on 16 vCPUs (AMD EPYC), summing to 13 min.", "r²SCAN single point (16 atoms, 96 k-points, spin-polarised): 25 s on 4 vCPUs (AMD EPYC).", "Together these used 4.9 vCPU-hours.", "Its runs, timed or not, include those on the perfect crystal, but not any shared ones behind its element's energy."]}}